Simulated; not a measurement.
{"formula": "Zr3Rh2PdZnIn2", "space_group": "Amm2", "property": "orbital make-up of the electronic states", "method": {"name": "r²SCAN, with Löwdin's projections of the states", "program": "our DFT code", "known_error": "In our tests on 61 crystals, our DFT code and VASP agreed within 0.05 eV on a centre and 1 point on a share nine times in ten, but another choice of orbitals often changes a share by 10 to 60% of itself, and typically moves a centre by 0.1 eV, or by 0.3 for an early metal's d and 0.7 for a metal's p."}, "notes": ["Our DFT code projects the states on free atoms' orbitals, made orthogonal by Löwdin's method, and our own script averages over energy, so counts and shares are approximate.", "A shell's centre is the mean energy of the middle 80% of its filled states, over all its element's atoms, and its marks are the means around their 10% and 90% points. Its count includes its share of the bonds, so a formally empty shell has one too.", "In our tests against measurement (in arXiv:1505.05245 and arXiv:2007.11150), r²SCAN put the d states of Zn and Cd 1.6 to 3.2 eV too high.", "Energies are from the Fermi level, and states are counted down to −12 eV, or −17 for Zr 4d, Zn 3d, In 5s and In 5p. A shell may have gaps between its marks, so its centre is a mean and needn't be a level. Weight in a distant band can pull a mark far out, and the centre too.", "Densities of states are of both spins, and are converged to about 5%, except beside narrow peaks and in dips. Those at the Fermi level are averaged over about 0.1 eV, so beside a steep edge they take in its tail.", "The rest of the states lies in shells that aren't named, such as most elements' outer s, or in no orbital, as between the atoms. Most metals' empty p shells aren't projected on, so their neighbours' counts and shares take in part of that weight.", "These states are calculated without spin–orbit coupling, which would split In 5p."], "structure": {"cell": {"a": 3.411, "b": 12.958, "c": 7.478}, "sites": [["Zr", "2a", 0, 0, 0], ["Zr", "4d", 0, 0.194, 0.3675], ["Rh", "4e", 0.5, 0.1653, 0.084], ["Pd", "2a", 0, 0, 0.5566], ["Zn", "2b", 0.5, 0, 0.3023], ["In", "4e", 0.5, 0.1322, 0.7153]], "relaxed_in": "r²SCAN", "starting_structure": "a calculated one from the Open Quantum Materials Database"}, "values": {"filled_shells": {"Zr 4d": {"electrons_per_atom": 3.0, "centre_eV": -2.24, "lower_mark_eV": -5.0, "upper_mark_eV": -0.3}, "Rh 4d": {"electrons_per_atom": 8.3, "centre_eV": -2.79, "lower_mark_eV": -3.9, "upper_mark_eV": -1.4}, "Pd 4d": {"electrons_per_atom": 9.3, "centre_eV": -3.57, "lower_mark_eV": -5.0, "upper_mark_eV": -2.3}, "Zn 3d": {"electrons_per_atom": 9.9, "centre_eV": -7.17, "lower_mark_eV": -7.3, "upper_mark_eV": -6.8}, "In 5s": {"electrons_per_atom": 1.1, "centre_eV": -6.17, "lower_mark_eV": -8.1, "upper_mark_eV": -1.9}, "In 5p": {"electrons_per_atom": 2.4, "centre_eV": -2.78, "lower_mark_eV": -5.9, "upper_mark_eV": -0.4}}, "states_at_the_fermi_level_per_eV_per_atom": 0.65, "mean_states_per_eV_per_atom_in_ranges_from_the_fermi_level": {"−1.5 to 0 eV": 0.62, "−0.3 to 0 eV": 0.61, "0 to 0.3 eV": 0.53, "0 to 1.5 eV": 0.49}, "shares_at_the_fermi_level_percent": {"Zr 4d": 45, "In 5p": 21, "Rh 4d": 15, "Pd 4d": 4, "In 5s": 1, "the rest": 14}, "states_at_the_fermi_level_per_eV_per_atom_of_its_element": {"Zr 4d": 0.88, "Rh 4d": 0.43, "Pd 4d": 0.21, "Zn 3d": 0.01, "In 5s": 0.033, "In 5p": 0.62}}, "ground_state": {"method": "r²SCAN", "program": "our DFT code", "energy_above_hull_meV_per_atom": 9, "magnetic_order": "none"}, "notes_on_the_results": {"notes": ["Within 1.5 eV of the Fermi level the density of states, per eV and atom and averaged over about 0.1 eV, is highest (0.85) at +1.10 eV. It stays above half of that from +0.78 to +1.28 eV. Within 1.5 eV of the Fermi level it is lowest (0.27) at +0.50 eV."]}, "run_times": {"this_property": ["Our DFT code, r²SCAN single point with density of states (9 atoms, 360 k-points, 1,900-point k-mesh for the density of states): 46 s on 16 vCPUs (AMD EPYC)."]}}